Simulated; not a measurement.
{"formula": "Ba3V2Se3S4", "space_group": "P6_3", "property": "band gap and magnetic moments under pressure", "method": {"name": "r²SCAN+rVV10, from cells of slightly less and more volume with the shape and atoms relaxed, at 0 K", "program": "dft", "known_error": "In our tests of r²SCAN on nine mostly stiff crystals without moments, the gap's dE/d ln V was on average 1.0 eV from the measured one and its dE/dP 7 meV per GPa, though a soft crystal's error per GPa can be many times that, and those tests say nothing of a magnet's slopes."}, "notes": ["The remaining notes are on the crystal's structure and ground state.", "r²SCAN+rVV10 can choose the wrong magnetic order, or give one to a crystal that really has none."], "caution": "Some of these results are doubtful; see the notes after them.", "values": {"gap_slope_with_pressure_meV_per_GPa": -28.5, "gap_slope_with_log_volume_eV": 1.02, "least_direct_gap_slope_with_log_volume_eV": 0.72, "log_moment_slope_with_log_volume": 0.09, "hydrostatic_bulk_modulus_GPa": 36.0}, "structure": {"cell": {"a": 11.228, "c": 5.971}, "sites": [["Ba", "6c", 0.1482, 0.3643, 0], ["V", "2a", 0, 0, 0.2316], ["V", "2b", "1/3", "2/3", 0.5388], ["Se", "6c", 0.112, 0.577, 0.6578], ["S", "2b", "1/3", "2/3", 0.1836], ["S", "6c", 0.0808, 0.2015, 0.481]], "relaxed_in": "r²SCAN+rVV10", "starting_structure": "a guess, made by putting other elements into another crystal's structure, and relaxing or resizing it with learned potentials"}, "ground_state": {"method": "r²SCAN+rVV10", "program": "dft", "energy_above_hull_meV_per_atom": 0, "band_gap_eV": 0.27, "magnetic_order": "ferromagnetic", "kind_of_order_is_decided_in_this_method": false}, "notes_on_the_results": {"notes": ["With 1% less and more volume (steps of 0.01 in ln V), and the shape and atoms relaxed, in the same magnetic order, the pressure changes by +0.37 and −0.35 GPa, which is a bulk modulus of 36.0 GPa. Each 1% of volume changes a by 0.36% and c by 0.28%.", "The r²SCAN+rVV10 gap changes by −10 meV when squeezed and by +10 meV when stretched, so dE/d ln V is 1.02 eV and dE/dP is −28.5 meV per GPa.", "The least direct gap changes by −7 meV when squeezed and by +7 meV when stretched, so its dE/d ln V is 0.72 eV and its dE/dP is −20.1 meV per GPa.", "The integral of the spin density's size, which is 0.20 μB per atom, changes by −0.09% when squeezed and by +0.09% when stretched, so d ln m/d ln V is 0.09. The net moment doesn't change.", "A slope of under 1 eV in the volume is within the method's error, so even its sign is unsure.", "The remaining notes are on the crystal's structure and ground state.", "The magnetic order is undecided, since the lowest states are too close to rank with confidence.", "A distortion to a lower symmetry shifts atoms by up to 0.02 Å, which is averaged out in the structure that is given.", "Calculated moments can open a gap as narrow as this crystal's in one that is really a metal, as r²SCAN's do in TaSe₂, though a real gap may also be wider."]}, "run_times": {"this_property": ["r²SCAN+rVV10 relaxation in a fixed cell, 9 runs (24 atoms, 64 k-points, spin-polarised): from 92 s (1 step) to 4.9 min (5 steps) on 16 vCPUs (Intel Xeon), summing to 28 min.", "r²SCAN+rVV10 single point with band energies, 3 runs (24 atoms, 64 k-points, spin-polarised): from 2.0 min to 3.8 min (both of those: bands at 97 k-points) on 16 vCPUs, summing to 9.4 min.", "Together these used 10 vCPU-hours."]}}